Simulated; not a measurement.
{"formula": "Ca5Sn2As6", "space_group": "Pbam", "property": "point defect", "of": {"defect": "As vacancy", "site": ["As", "4h", 0.0674, 0.3877, 0.5]}, "method": {"name": "DD-RSH-CAM supercell at one k-point, with the atoms held where r²SCAN+rVV10 left them after a search in PBEsol, and corrected for its size", "program": "VASP 6.6.1, with our DFT code for the band gap and the permittivities, and pydefect 0.10.1 for the correction", "known_error": "Seven anion vacancies' levels were 0.2 eV from measured ones on average."}, "notes": ["A shallow level's depth isn't the hybrid's own, since the model takes its mass and permittivity from the study in r²SCAN."], "caution": "Some of these results are doubtful; see the notes after them.", "structure": {"cell": {"a": 11.806, "b": 13.577, "c": 4.124}, "sites": [["Ca", "2a", 0, 0, 0], ["Ca", "4g", 0.1234, 0.2396, 0], ["Ca", "4g", 0.128, 0.5656, 0], ["Sn", "4h", 0.2141, 0.8927, 0.5], ["As", "4g", 0.1259, 0.7982, 0], ["As", "4h", 0.0674, 0.3877, 0.5], ["As", "4h", 0.1693, 0.0808, 0.5]], "relaxed_in": "r²SCAN+rVV10", "starting_structure": "a calculated one from the Materials Project"}, "values": {"host_band_gap_eV": 0.84, "stable_charges": [1, 0], "further_charges_may_be_stable": true, "transition_levels": [{"charges": "+1/0", "above_valence_band_eV": 0.84, "below_conduction_band_eV": 0.0, "kind": "shallow donor"}]}, "ground_state": {"method": "r²SCAN+rVV10", "program": "our DFT code", "energy_above_hull_meV_per_atom": 0, "magnetic_order": "none"}, "notes_on_the_results": {"notes": ["Charges from +3 to +1 were calculated, in a supercell of 78 atoms whose images lie 11.8 Å apart. There, at one mean-value k-point, away from Γ, VASP relaxed seven defect structures with PBEsol, and then, with r²SCAN+rVV10, the best at each charge that the defect held. A relaxation stops, often at its first step in the second functional, once it is predicted to gain under 4 meV more in the first or 8 meV in the second, and that gain is counted. One that runs out of steps may have up to 50 meV left. The size correction (after Kumagai and Oba) uses a static permittivity of 18 to 21 by axis. Of three sites it is on the one that is lowest at a charge of +3, by 0.58 and 0.66 eV in PBEsol. Its other charges were started only there, and on another site its levels may differ.", "VASP then ran DD-RSH-CAM on one of the defect's structures and on the perfect cell, with the atoms held. Those are the states that were stable in r²SCAN or might become so, and the hybrid hasn't tested any other charge. The valence-band top is the perfect cell's highest level, moved by r²SCAN's step from its k-point to the true top, and the gap of 0.8 eV is DD-RSH-CAM's by our DFT code. These values leave out spin–orbit coupling, which hardly changes the ground state's gap. DD-RSH-CAM's share of exact exchange falls from 100% at short range to 9% at long range, which is the inverse of the crystal's electronic permittivity, and is half way between at 0.4 Å.", "As the Fermi level rises through the gap, the defect's charge seems to go from +1 to 0. (+1/0) is shallow: no supercell had that charge, and a hydrogen-like model with a calculated band mass of 0.19 free-electron masses binds it by under 0.01 eV. No negative state was found to be stable in the gap.", "Counting from the valence-band top, the study from r²SCAN+rVV10's energies, in HSE06's gap of 0.8 eV, has (+1/0) shallow, under 0.01 eV from the conduction-band bottom by a hydrogen-like model.", "At a charge of +1, its nearest Sn (at first 2.58 Å away) moves about 0.4 Å inwards, and its 2 nearest Ca (at first 2.96 Å away) move about 0.1 Å outwards.", "No run was made at a charge of 0, so a deeper state there isn't ruled out. No run was made at a negative charge, since the search stops where PBEsol shows no level of the defect's own for more electrons, so such a state isn't ruled out.", "The study in r²SCAN has these doubts, which the hybrid hasn't tested. A separate search, for the crystal's doping limits, found this defect lower, with a formation energy at the valence-band top of 1.32 eV at a charge of −1, though perhaps on another site. So a stable charge or a level may be missing or wrong here.", "The remaining notes are on the crystal's structure and ground state.", "At its size, the gap in r²SCAN+rVV10 is typically 20 to 40% too narrow, by our tests, and can be under half the real one."]}, "run_times": {"this_property": ["Our DFT code, r²SCAN DFPT permittivity and Born charges with their ground state (26 atoms, 72 k-points, further k-points of its own for the field's response): 5.9 min on 16 vCPUs (AMD EPYC).", "Our DFT code, RPA@r²SCAN dielectric matrix at one q-point with its ground state (26 atoms, 2 k-points, 2,757 empty bands, 100 eV screening cutoff): 3.1 min on 16 vCPUs (AMD EPYC).", "Our DFT code, DD-RSH-CAM single point (26 atoms, 24 k-points): 7.7 min on 32 vCPUs (Intel Xeon).", "Our DFT code, DD-RSH-CAM's screened stand-in single point with band energies (26 atoms, 24 k-points, bands at 7 k-points): 5.8 min on 32 vCPUs (AMD EPYC).", "Our DFT code, r²SCAN single point (26 atoms, 20 k-points): 49 s on 4 vCPUs (AMD EPYC).", "Our DFT code, r²SCAN single point (26 atoms, 72 k-points): 22 s on 16 vCPUs (AMD EPYC).", "Our DFT code, r²SCAN single point with band energies, 2 runs (26 atoms, 40 k-points): 20 s (bands at 21 k-points) and 45 s (bands at 75 k-points) on 16 vCPUs (AMD EPYC).", "Our DFT code, HSE06 single point with band energies (26 atoms, 24 k-points, bands at 7 k-points): 7.2 min on 32 vCPUs (AMD EPYC).", "Our DFT code, r²SCAN single point with band energies (26 atoms, 32 k-points, bands at 4 k-points): 47 s on 4 vCPUs (AMD EPYC).", "Our DFT code, r²SCAN DFPT Γ-point phonons, permittivity and Born charges with their ground state (26 atoms, 72 k-points, further k-points of its own for the field's response): 9.7 min on 16 vCPUs (AMD EPYC).", "pydefect, finite-size charge corrections, 9 runs: 2 to 3 s each on 4 vCPUs, summing to 21 s.", "Its runs, timed or not, include those on the perfect crystal, and the semilocal search for the defect's structures."]}}